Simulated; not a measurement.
{"formula": "Cd2P3I", "space_group": "C2/c", "property": "band gap under pressure", "method": {"name": "r²SCAN, from cells of slightly less and more volume with the shape and atoms relaxed, at 0 K", "program": "dft", "known_error": "In our tests of r²SCAN on nine mostly stiff crystals without moments, the gap's dE/d ln V was on average 1.0 eV from the measured one and its dE/dP 7 meV per GPa, though a soft crystal's error per GPa can be many times that."}, "notes": ["The slopes leave out spin–orbit coupling, which can change them.", "The remaining notes are on the crystal's structure and ground state.", "A measured crystal that otherwise matches it is reported with a distortion to a lower symmetry, which the calculated one lacks.", "The gap in r²SCAN is typically 20 to 30% too narrow, by our tests."], "values": {"gap_slope_with_pressure_meV_per_GPa": 20.3, "gap_slope_with_log_volume_eV": -1.04, "least_direct_gap_slope_with_log_volume_eV": -1.17, "hydrostatic_bulk_modulus_GPa": 51.4}, "structure": {"cell": {"a": 8.319, "b": 9.355, "c": 7.582, "beta": 99.58}, "sites": [["Cd", "8f", 0.2485, 0.1424, 0.2205], ["P", "4e", 0, 0.305, 0.25], ["P", "8f", 0.1106, 0.4545, 0.4612], ["I", "4e", 0, 0.8788, 0.25]], "relaxed_in": "r²SCAN", "starting_structure": "a calculated one from the Materials Project"}, "ground_state": {"method": "r²SCAN", "program": "dft", "energy_above_hull_meV_per_atom": 4, "band_gap_eV": 1.41, "band_gap_with_spin_orbit_eV": 1.41, "magnetic_order": "none"}, "notes_on_the_results": {"notes": ["With 2% less and more volume (steps of 0.02 in ln V), and the shape and atoms relaxed, the pressure changes by +1.07 and −0.98 GPa, which is a bulk modulus of 51.4 GPa. Each 1% of volume changes a by 0.31%, b by 0.26% and c by 0.41%, and the angles too.", "The r²SCAN gap changes by +19 meV when squeezed and by −23 meV when stretched, so dE/d ln V is −1.04 eV and dE/dP is 20.3 meV per GPa.", "The least direct gap changes by +21 meV when squeezed and by −26 meV when stretched, so its dE/d ln V is −1.17 eV and its dE/dP is 22.7 meV per GPa."]}, "run_times": {"this_property": ["r²SCAN relaxation in a fixed cell, 7 runs (12 atoms, 147 k-points): from 16 s (4 steps) to 27 s (1 step) on 16 vCPUs (AMD EPYC), summing to 2.6 min.", "r²SCAN single point with band energies, 3 runs (12 atoms, 32 k-points, bands at 63 k-points): 6 to 12 s each on 16 vCPUs (AMD EPYC), summing to 27 s.", "Together these used 49 vCPU-minutes."]}}